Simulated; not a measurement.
{"subject": "Diffusion of one Pb adatom on TiN(111), with a full layer of F in the places of the next N", "series": ["Adatoms on TiN(111), with a full layer of F in the places of the next N, in which the adatom changes"], "substrate": "The cell has Ti₄₈F₁₂N₃₆O₁₂ and one adatom, in 10.35 × 10.35 Å at 120°, and is 24.9 Å high. The slab was cut from the bulk crystal, with 7 atomic layers, of which 4 are Ti. The lowest 3 are held at the bulk's places. A held layer of O covers its back. Its lattice constants are r²SCAN+rVV10's. The full, ordered layer is an idealised ending. The clean slab was relaxed in each semilocal method, also from one random shake, which found nothing lower by over 0.02 eV.", "method": {"r²SCAN+rVV10": "Plane-wave PAW in the DFT code, with a cutoff of 570 eV (the middle of a smooth one), 3 × 3 k-points centred on Γ, Gaussian smearing of 0.15 eV extrapolated to zero, and a dipole correction. Spin is collinear, with a free moment. Each site and saddle is converged to 0.03 eV/Å on DFT's own forces, and each saddle's DFT curvature along its path is negative or nearly zero, unless a doubt says otherwise. Forces had an SCF tolerance of 1e-6 eV an atom, which is looser than the default. Each energy had the default, and the program's search for lower electronic states.", "rev-vdW-DF2": "Converged in the same way in the same cell, with a cutoff of 510 eV. Its points began at r²SCAN+rVV10's, and it had no search of its own for other sites or paths.", "RPBE": "Converged in the same way in the same cell, with a cutoff of 510 eV. Its points began at r²SCAN+rVV10's, and it had no search of its own for other sites or paths.", "search": "The learned potential PET-MAD-S v1.6.0, corrected to this case's 71 r²SCAN+rVV10 points, proposed the structures. From 6 unlike places it found 2 sites and traced 3 paths between sites. Exchange with the surface's atoms isn't covered. Every energy here is DFT's, but which sites a saddle joins, and the stability of each point in other directions, rest on that corrected potential. Two uncorrected potentials also relaxed starts on and between the surface's caps. DFT tried 4 proposals of theirs, which gave no site under the lowest until then.", "left_out": "The energies have no zero-point or thermal part, and no spin–orbit coupling. The cell is neutral, and the surface has no defects but those named."}, "known_errors": ["Against 87 measured barriers on flat faces, mostly of metals, r²SCAN+rVV10's median error is 26% (0.08 eV), more often too high than too low, which misses our mark of 20%. Between cases that share an adatom or a substrate and differ by over 0.1 eV, it has the right order in 169 of 186 pairs, with a mean error of 47% of the mean difference. The measurements have errors too, and those of different laboratories sometimes differ severalfold. Only 9 of them aren't on metals (Ge(001), Si(001), TiO2(110), graphene), and there the median error is 31% (0.09 eV), or 26% in PBEsol.", "Against 26 measured adsorption energies of metal atoms, nearly all on metals, r²SCAN+rVV10's median error is 26% (0.53 eV; always guessing the measured median gives 15%), and it binds too strongly in 21. That misses our mark of 10%.", "A harder search from other starts, begun on another potential, was made for 19 random cases of this sort (4 slower ones, on the less symmetric faces above all, had not ended, and may do worse). It changed 1 of 18 barriers by over 0.03 eV (+0.12 eV), and 3 more had a value in only one of the searches. Rearranged structures are only met by chance, and it met one over 0.1 eV below the usual search's lowest in 4 of those cases. In one its lowest site was 0.1 eV (3%) lower.", "Thicker or wider slabs of this sort weren't tried with an adatom."], "meanings": "An adsorption energy is from the clean slab and the free atom, and is negative where the atom binds. A barrier for hopping is the highest saddle on the lowest route that was found from the adatom's lowest site to a copy of it, less that site's energy. A structure counts as rearranged, and not as a site, if an atom of the slab has left its place, or if the adatom lies over 2 Å below where it would touch the slab from above (by covalent radii). The capping F isn't counted in that height, so a site may lie between the caps or under them. At a site no such F has come off the slab.", "doubts": ["Some of these results are doubtful; see the notes after them."], "energies_eV": {"barrier for hopping, in the easiest direction": {"r²SCAN+rVV10": 0.37, "rev-vdW-DF2": 0.358, "RPBE": 0.162}, "adsorption energy": {"r²SCAN+rVV10": -0.463, "rev-vdW-DF2": -0.474}, "adsorption energy in the rearranged structure": {"r²SCAN+rVV10": -0.716}}, "agreement_between_methods": ["The barrier for hopping spans 0.208 eV among these 3 methods, or 70% of their mean size.", "The adsorption energy spans 0.671 eV among these 3 methods, or 178% of their mean size.", "They disagree on the sign of the adsorption energy."], "routes_in_r²SCAN+rVV10": {"barrier for hopping, in the easiest direction": "Routes of this height span the whole plane. On the corrected potential one of them has 3 moves, of 1.4, 1.4 and 1.5 Å, and advances by (2.6, 1.5) Å."}, "sites_and_saddles_in_r²SCAN+rVV10": {"lowest site": {"nearest_neighbours_A": "1 F at 2.27, 1 Ti at 2.87, 1 F at 2.90, 1 F at 2.92, 1 Ti at 3.32, 1 Ti at 3.34", "height_over_the_clean_slab's_outermost_atom_A": 1.5, "most_displaced_atom_of_the_slab": "F, by 1.32 Å, with its neighbours 1 Ti at 2.12, 1 Ti at 2.13, 1 Pb at 2.27 Å", "adatom's_Bader_charge_e": 0.39, "adatom's_Hirshfeld_moment_muB": 0.35, "cell's_moment_muB": 0.48, "change_in_the_work_function_eV": -0.36, "atoms_around_the_adatom_A": "Pb 0.00 0.00 0.00; F -0.99 1.77 -1.02; Ti 0.46 -0.74 -2.73; F -0.35 -2.45 -1.51; F 2.33 -0.90 -1.52; Ti -1.97 0.71 -2.58; Ti 0.41 2.08 -2.58; F -3.05 -0.80 -1.46; F 2.26 2.26 -1.46; N -1.25 -0.77 -3.83; N 1.34 0.72 -3.83; Ti -2.11 -2.27 -2.74; Ti 3.06 0.72 -2.74; F -3.17 2.26 -1.55"}, "saddle of the hop": {"energy_over_the_lowest_site_eV": 0.37, "nearest_neighbours_A": "1 F at 2.43, 1 F at 3.23, 1 F at 3.31, 1 Ti at 3.49, 1 F at 3.76, 1 F at 3.86", "height_over_the_clean_slab's_outermost_atom_A": 2.21, "most_displaced_atom_of_the_slab": "F, by 0.71 Å", "adatom's_Bader_charge_e": 0.31, "adatom's_Hirshfeld_moment_muB": 1.45, "cell's_moment_muB": 2.12, "change_in_the_work_function_eV": -0.39, "adatom's_rough_share_of_the_motion_along_the_path": 0.26, "atoms_around_the_adatom_A": "Pb 0.00 0.00 0.00; F 1.50 0.11 -1.90; F -1.83 -1.47 -2.22; F -1.79 1.63 -2.27; Ti -0.82 0.06 -3.39; F 0.89 -2.94 -2.17; F 0.88 3.06 -2.18; Ti 1.67 -1.36 -3.40; Ti 1.71 1.53 -3.42"}, "rearranged structure": {"energy_over_the_lowest_site_eV": -0.253, "nearest_neighbours_A": "1 F at 2.21, 2 F at 2.98, 1 Ti at 3.01, 1 Ti at 3.02, 1 Ti at 3.20", "height_over_the_clean_slab's_outermost_atom_A": 1.41, "most_displaced_atom_of_the_slab": "F, by 1.94 Å, with its neighbours 1 Ti at 2.01, 1 Pb at 2.21 Å", "adatom's_Bader_charge_e": 0.36, "adatom's_Hirshfeld_moment_muB": 0.47, "cell's_moment_muB": 0.61, "change_in_the_work_function_eV": -0.1, "atoms_around_the_adatom_A": "Pb 0.00 0.00 0.00; F -2.18 0.00 -0.35; F 2.12 1.52 -1.43; F 2.12 -1.52 -1.43; Ti 0.28 -1.46 -2.62; Ti 0.28 1.46 -2.62; Ti -2.16 0.00 -2.36; F -0.56 3.08 -1.43; F -0.56 -3.08 -1.43; N 1.17 0.00 -3.73; Ti 2.97 0.00 -2.67; F -3.30 1.73 -1.47; F -3.30 -1.73 -1.47"}}, "clean_surface": {"work_function_eV": {"r²SCAN+rVV10": 4.28, "rev-vdW-DF2": 4.67, "RPBE": 4.54}, "top_layer's_d_band_centre_from_the_Fermi_level_eV": {"r²SCAN+rVV10": {"Ti": 0.63}}}, "free_atom": {"moment_muB": {"r²SCAN+rVV10": 2.0, "rev-vdW-DF2": 2.0, "RPBE": 2.0}, "has_fractional_occupations_in": ["rev-vdW-DF2"]}, "notes_on_the_results": {"doubts": ["In RPBE a saddle lies above the free atom, so the atom may leave the surface before it makes that hop.", "The search met a structure in which the atom has gone beneath the surface, or displaced or reacted with its atoms, and which is 0.25 eV lower in r²SCAN+rVV10. So any barriers are those of a metastable adatom, and the barrier to that structure, which wasn't calculated, may be lower.", "In r²SCAN+rVV10 a path between sites that is lower than the hop leads down into a rearranged structure, on the corrected potential. It wasn't counted as a hop, so the atom may well sink or react before it hops, and no rates are given."]}, "run_times": ["r²SCAN+rVV10 relaxation of a clean slab (108 atoms): 615 s on 16 vCPUs (AMD EPYC).", "search for sites and paths on the learned potential PET-MAD-S v1.6.0 (109 atoms): 382 s on 8 vCPUs (Intel Xeon).", "r²SCAN+rVV10 single points that steer the search in the DFT code, 8 runs (109 atoms): 13 to 42 s each on one H100.", "search for sites and paths on the learned potential PET-MAD-S v1.6.0, corrected to the DFT points so far, 7 runs (109 atoms): 228 to 494 s each on 8 vCPUs (AMD EPYC, Intel Xeon).", "r²SCAN+rVV10 points that settle a minimum, and its search for lower states, in the DFT code, 10 runs (109 atoms): 65 to 198 s each on one H100.", "r²SCAN+rVV10 points that settle a saddle, and its search for lower states, in the DFT code, 5 runs (109 atoms): 94 to 317 s each on one H100.", "search for sites between the caps, on the learned potential PET-MAD-S v1.6.0 (109 atoms): 78 s on 16 vCPUs (AMD EPYC).", "search for sites between the caps, on the learned potential PET-OMAD-S v1.0.0 (109 atoms): 85 s on 16 vCPUs (AMD EPYC).", "r²SCAN+rVV10 single point of a clean slab, with the search for lower states, in the DFT code (108 atoms): 613 s on 16 vCPUs (AMD EPYC).", "r²SCAN+rVV10 states of a free atom in the DFT code (1 atoms): 298 s on 8 vCPUs (AMD EPYC).", "rev-vdW-DF2 relaxation of a clean slab, 2 runs (108 atoms): 41 to 285 s each on 16 vCPUs (AMD EPYC).", "rev-vdW-DF2 single point of a clean slab, with the search for lower states, in the DFT code (108 atoms): 246 s on 16 vCPUs (AMD EPYC).", "rev-vdW-DF2 states of a free atom in the DFT code (1 atoms): 73 s on 8 vCPUs (AMD EPYC).", "rev-vdW-DF2 points that settle a minimum, and its search for lower states, in the DFT code (109 atoms): 55 s on one H100.", "rev-vdW-DF2 points that settle a saddle, and its search for lower states, in the DFT code (109 atoms): 61 s on one H100.", "RPBE relaxation of a clean slab, 2 runs (108 atoms): 29 to 284 s each on 16 vCPUs (AMD EPYC).", "RPBE single point of a clean slab, with the search for lower states, in the DFT code (108 atoms): 239 s on 16 vCPUs (AMD EPYC).", "RPBE states of a free atom in the DFT code (1 atoms): 71 s on 8 vCPUs (AMD EPYC).", "RPBE points that settle a minimum, and its search for lower states, in the DFT code (109 atoms): 52 s on one H100.", "RPBE points that settle a saddle, and its search for lower states, in the DFT code (109 atoms): 79 s on one H100."]}